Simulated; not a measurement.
{"formula": "La6NiAu2", "space_group": "P2_1/c", "property": "Bader charges", "method": {"name": "r²SCAN, with Bader's analysis of the density", "program": "our DFT code", "known_error": "In our tests on over 100 crystals, our DFT code's and VASP's mean charges of an element differed by 0.01 e in the median, and by about 0.3 e at most, in perchlorates, where our DFT code's match a calculation with all the electrons."}, "notes": ["Sites are numbered by element in the order of the structure's list, and are given only where an element's atoms differ by 0.05 e or more.", "A Bader charge is not an oxidation state: in a salt it's usually smaller, and in an alloy it also counts how the atoms share the space.", "Our own script averages the atoms' charges, and gives any maximum of the density on a bond between two like atoms of a non-metal or metalloid to those atoms.", "The values leave out spin–orbit coupling."], "caution": "Some of these results are doubtful; see the notes after them.", "structure": {"cell": {"a": 7.079, "b": 7.489, "c": 12.393, "beta": 120.06}, "sites": [["La", "4e", 0.119, 0.0242, 0.2581], ["La", "4e", 0.2439, 0.6806, 0.0678], ["La", "4e", 0.3655, 0.1873, 0.0608], ["Ni", "2a", 0, 0, 0], ["Au", "4e", 0.322, 0.1047, 0.7705]], "relaxed_in": "r²SCAN", "starting_structure": "a calculated one from the Alexandria database"}, "values": {"mean_charges_e": null}, "ground_state": {"method": "r²SCAN", "program": "our DFT code", "energy_above_hull_meV_per_atom": 43, "magnetic_order": "ferromagnetic", "kind_of_order_is_decided_in_this_method": false}, "notes_on_the_results": {"notes": ["A run for this analysis departs from the ground state's: a moment differs by 0.31 μB. So one of the two isn't converged, or they are in different states. For that reason its figures, which follow, don't count as the crystal's values.", "Bader charges, in e, as each element's mean: La +0.92, Ni −1.52 and Au −2.00.", "Where an element's atoms differ, their charges by site are: La1 +0.93, La2 +0.85 and La3 +0.98.", "The atoms' regions have mean volumes, in Å³, of: La 30.6, Ni 24.7 and Au 38.1.", "The remaining notes are on the crystal's structure and ground state.", "The magnetic order is undecided, since the lowest states are too close to rank with confidence. DFT often gives a metal weak moments that the real one lacks, so this one's may not be real."]}, "run_times": {"this_property": ["Our DFT code, r²SCAN single point with Bader charges (18 atoms, 168 k-points, spin-polarised): 6.4 min on 16 vCPUs (Intel Xeon)."]}}